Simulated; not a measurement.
{"formula": "Li2AgSbS4", "space_group": "I-4", "property": "effective masses", "method": {"name": "r²SCAN without spin–orbit coupling or phonons, as the bare bands' conductivity masses, averaged over each edge's carriers at 300 K", "program": "The DFT code and BoltzTraP2 26.3.1", "known_error": "In our tests against HSE06 with spin–orbit coupling, r²SCAN's mean masses were 8% off for the electrons of 12 semiconductors and 13% off for the holes of nine, which were mostly too light."}, "notes": ["A carrier's mass is the harmonic mean over directions.", "The distance to the next band is the least at one k-point, among the states within 0.1 eV of the edge.", "Spin–orbit coupling splits a degenerate valence top, and can make the holes' density-of-states mass lighter.", "The remaining notes are on the crystal's structure and ground state.", "r²SCAN puts Cu's and Ag's filled d levels too high, so such a compound's gap is typically 0.6 to 1.1 eV too narrow, and can close."], "values": {"electron_mass_mₑ": 0.56, "electron_masses_by_direction_mₑ": {"in the ab plane": 0.53, "along c": 0.64}, "electron_density_of_states_mass_mₑ": 0.53, "effective_density_of_conduction_states_at_300_K_per_cm3": 9.6e+18, "conduction_bottom_at": "Γ", "distance_to_the_next_conduction_band_eV": 1.42, "hole_mass_mₑ": 1.7, "hole_masses_by_direction_mₑ": {"in the ab plane": 1.4, "along c": 2.7}, "hole_density_of_states_mass_mₑ": 5.2, "effective_density_of_valence_states_at_300_K_per_cm3": 3e+20, "valence_top_at": "Γ", "distance_to_the_next_valence_band_eV": 0.0}, "structure": {"cell": {"a": 5.679, "c": 11.249}, "sites": [["Li", "2a", 0, 0, 0], ["Li", "2c", 0, 0.5, 0.25], ["Ag", "2b", 0, 0, 0.5], ["Sb", "2d", 0, 0.5, 0.75], ["S", "8g", 0.2308, 0.2515, 0.8709]], "relaxed_in": "r²SCAN", "starting_structure": "a calculated one from the Alexandria database"}, "ground_state": {"method": "r²SCAN", "program": "dft", "energy_above_hull_meV_per_atom": 10, "magnetic_order": "none"}, "notes_on_the_results": {"notes": ["Two bands meet at the valence top, to within 5 meV."]}, "run_times": {"this_property": ["r²SCAN single point with band energies, 2 runs (8 atoms, 4×4×4 k-mesh): 8 s (bands at 48 k-points) and 8 s (bands at 40 k-points) on 4 vCPUs (AMD EPYC).", "r²SCAN single point with band energies, 4 runs (8 atoms, 4×4×4 k-mesh): from 7 s (bands at 281 k-points) to 15 s (bands at 258 k-points) on 16 vCPUs, summing to 45 s.", "BoltzTraP2, band interpolation and Boltzmann transport (8 atoms, 4 bands, 603 irreducible k-points): 23 s on 4 vCPUs (Intel Xeon).", "Together these used 15 vCPU-minutes."]}}